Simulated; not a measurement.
{"formula": "Ba4LaTiNb3O15", "space_group": "P3m1", "property": "infrared spectrum", "method": {"name": "r²SCAN, from the harmonic vibrations at Γ and the Born charges", "program": "dft", "known_error": "In our tests of r²SCAN on 200 measured infrared and Raman lines of 41 crystals, half of the frequencies were within 1.6% and nine in ten within 7%, soft ones worst, but no intensity was compared with a measurement."}, "notes": ["By symmetry, the optical modes are 18A1 + 23E, seen in both Raman and infrared spectra; and 5A2, seen in neither.", "Only a few kinds of bond are examined in naming a mode's motion, so it may also stretch others.", "The lines are at their harmonic, transverse frequencies, and a negative one is imaginary. Stability away from Γ wasn't calculated. Intensities are areas, averaged over directions and for a mole of the formula as it's written. A relative one has the largest as 100, and is null where symmetry forbids the line. Brackets give the direction of the field that is absorbed. Only the main shares of the kinetic energy are given.", "The remaining notes are on the crystal's structure and ground state.", "In a wide-gap oxide of Ti, V, Nb, Ta, Mo or W, the gap in r²SCAN is typically 0 to 15% below the measured edge of absorption, by our tests."], "caution": "Some of these results are doubtful; see the notes after them.", "structure": {"cell": {"a": 5.74, "c": 11.68}, "sites": [["Ba", "1a", 0, 0, 0], ["Ba", "1a", 0, 0, 0.3691], ["Ba", "1b", "1/3", "2/3", 0.1486], ["Ba", "1c", "2/3", "1/3", 0.5771], ["La", "1b", "1/3", "2/3", 0.7879], ["Ti", "1a", 0, 0, 0.6806], ["Nb", "1b", "1/3", "2/3", 0.4761], ["Nb", "1c", "2/3", "1/3", 0.259], ["Nb", "1c", "2/3", "1/3", 0.8844], ["O", "3d", 0.1695, 0.8305, 0.5827], ["O", "3d", 0.4967, 0.5033, 0.9532], ["O", "3d", 0.4977, 0.5023, 0.3844], ["O", "3d", 0.8311, 0.1689, 0.1858], ["O", "3d", 0.8359, 0.1641, 0.7691]], "relaxed_in": "r²SCAN", "starting_structure": "a calculated one from the Materials Project"}, "values": {"infrared_active_lines": 41, "strongest_line_cm-1": null, "as_calculated_for_the_unstable_structure": {"strongest_line_cm-1": null, "its_intensity_km_per_mol": null, "total_intensity_km_per_mol": 33874, "highest_polar_longitudinal_frequency_cm-1": 856, "lines": [{"frequency_cm-1": -97, "symmetry": "A2", "relative_intensity": null, "raman_active": false, "kinetic_energy": "O 100%"}, {"frequency_cm-1": -74, "symmetry": "E (⊥ c)", "relative_intensity": 100, "raman_active": true, "kinetic_energy": "La 49%, O 48%"}, {"frequency_cm-1": 43, "symmetry": "E (⊥ c)", "relative_intensity": 42, "raman_active": true, "kinetic_energy": "O 88%"}, {"frequency_cm-1": 78, "symmetry": "E (⊥ c)", "relative_intensity": 4, "raman_active": true, "kinetic_energy": "Ba 67%"}, {"frequency_cm-1": 87, "symmetry": "A1 (∥ c)", "relative_intensity": 7, "raman_active": true, "kinetic_energy": "Ba 61%, La 24%"}, {"frequency_cm-1": 92, "symmetry": "E (⊥ c)", "relative_intensity": 25, "raman_active": true, "kinetic_energy": "Ba 65%, O 19%, Nb 15%"}, {"frequency_cm-1": 99, "symmetry": "A1 (∥ c)", "relative_intensity": 5, "raman_active": true, "kinetic_energy": "Ba 77%, La 17%"}, {"frequency_cm-1": 105, "symmetry": "A1 (∥ c)", "relative_intensity": 0, "raman_active": true, "kinetic_energy": "Ba 60%, La 36%"}, {"frequency_cm-1": 108, "symmetry": "A2", "relative_intensity": null, "raman_active": false, "kinetic_energy": "O 100%"}, {"frequency_cm-1": 116, "symmetry": "E (⊥ c)", "relative_intensity": 0, "raman_active": true, "kinetic_energy": "Ba 94%"}, {"frequency_cm-1": 118, "symmetry": "A1 (∥ c)", "relative_intensity": 0, "raman_active": true, "kinetic_energy": "Ba 83%"}, {"frequency_cm-1": 122, "symmetry": "E (⊥ c)", "relative_intensity": 47, "raman_active": true, "kinetic_energy": "Ba 67%, O 19%"}, {"frequency_cm-1": 141, "symmetry": "A1 (∥ c)", "relative_intensity": 3, "raman_active": true, "kinetic_energy": "Ba 63%, Nb 20%"}, {"frequency_cm-1": 153, "symmetry": "E (⊥ c)", "relative_intensity": 10, "raman_active": true, "kinetic_energy": "O 64%, Nb 17%"}, {"frequency_cm-1": 160, "symmetry": "E (⊥ c)", "relative_intensity": 2, "raman_active": true, "kinetic_energy": "Ba 37%, Nb 37%, O 26%"}, {"frequency_cm-1": 171, "symmetry": "A1 (∥ c)", "relative_intensity": 0, "raman_active": true, "kinetic_energy": "Nb 71%, O 22%"}, {"frequency_cm-1": 172, "symmetry": "E (⊥ c)", "relative_intensity": 1, "raman_active": true, "kinetic_energy": "O 72%, Nb 20%"}, {"frequency_cm-1": 184, "symmetry": "E (⊥ c)", "relative_intensity": 49, "raman_active": true, "kinetic_energy": "O 55%, Nb 19%, Ti 16%"}, {"frequency_cm-1": 203, "symmetry": "A2", "relative_intensity": null, "raman_active": false, "kinetic_energy": "O 100%"}, {"frequency_cm-1": 224, "symmetry": "E (⊥ c)", "relative_intensity": 15, "raman_active": true, "kinetic_energy": "O 78%, Nb 15%"}, {"frequency_cm-1": 225, "symmetry": "A2", "relative_intensity": null, "raman_active": false, "kinetic_energy": "O 100%"}, {"frequency_cm-1": 234, "symmetry": "A1 (∥ c)", "relative_intensity": 3, "raman_active": true, "kinetic_energy": "Nb 65%, O 22%"}, {"frequency_cm-1": 241, "symmetry": "E (⊥ c)", "relative_intensity": 0, "raman_active": true, "kinetic_energy": "O 48%, Nb 42%"}, {"frequency_cm-1": 263, "symmetry": "E (⊥ c)", "relative_intensity": 0, "raman_active": true, "kinetic_energy": "O 90%"}, {"frequency_cm-1": 274, "symmetry": "A2", "relative_intensity": null, "raman_active": false, "kinetic_energy": "O 100%"}, {"frequency_cm-1": 302, "symmetry": "E (⊥ c)", "relative_intensity": 3, "raman_active": true, "kinetic_energy": "O 89%"}, {"frequency_cm-1": 307, "symmetry": "A1 (∥ c)", "relative_intensity": 59, "raman_active": true, "kinetic_energy": "O 62%, Nb 35%"}, {"frequency_cm-1": 320, "symmetry": "A1 (∥ c)", "relative_intensity": 6, "raman_active": true, "kinetic_energy": "Ti 50%, Nb 29%, O 19%"}, {"frequency_cm-1": 340, "symmetry": "E (⊥ c)", "relative_intensity": 0, "raman_active": true, "kinetic_energy": "Ti 39%, O 32%, Nb 29%"}, {"frequency_cm-1": 356, "symmetry": "E (⊥ c)", "relative_intensity": 0, "raman_active": true, "kinetic_energy": "O 95%"}, {"frequency_cm-1": 390, "symmetry": "E (⊥ c)", "relative_intensity": 0, "raman_active": true, "kinetic_energy": "O 90%"}, {"frequency_cm-1": 416, "symmetry": "A1 (∥ c)", "relative_intensity": 0, "raman_active": true, "kinetic_energy": "O 98%"}, {"frequency_cm-1": 419, "symmetry": "E (⊥ c)", "relative_intensity": 0, "raman_active": true, "kinetic_energy": "O 99%"}, {"frequency_cm-1": 426, "symmetry": "A1 (∥ c)", "relative_intensity": 0, "raman_active": true, "kinetic_energy": "O 91%"}, {"frequency_cm-1": 442, "symmetry": "A1 (∥ c)", "relative_intensity": 0, "raman_active": true, "kinetic_energy": "O 85%"}, {"frequency_cm-1": 448, "symmetry": "A1 (∥ c)", "relative_intensity": 0, "raman_active": true, "kinetic_energy": "O 83%"}, {"frequency_cm-1": 485, "symmetry": "E (⊥ c)", "relative_intensity": 1, "raman_active": true, "kinetic_energy": "O 90%", "motion": "stretches Nb–O and Ti–O"}, {"frequency_cm-1": 521, "symmetry": "E (⊥ c)", "relative_intensity": 41, "raman_active": true, "kinetic_energy": "O 99%", "motion": "stretches Nb–O and Ti–O"}, {"frequency_cm-1": 534, "symmetry": "E (⊥ c)", "relative_intensity": 16, "raman_active": true, "kinetic_energy": "O 96%", "motion": "stretches Nb–O"}, {"frequency_cm-1": 552, "symmetry": "A1 (∥ c)", "relative_intensity": 52, "raman_active": true, "kinetic_energy": "O 92%", "motion": "stretches Nb–O and Ti–O"}, {"frequency_cm-1": 646, "symmetry": "E (⊥ c)", "relative_intensity": 26, "raman_active": true, "kinetic_energy": "O 84%, Nb 15%", "motion": "stretches Nb–O"}, {"frequency_cm-1": 689, "symmetry": "E (⊥ c)", "relative_intensity": 33, "raman_active": true, "kinetic_energy": "O 84%, Nb 16%", "motion": "stretches Nb–O"}, {"frequency_cm-1": 739, "symmetry": "A1 (∥ c)", "relative_intensity": 0, "raman_active": true, "kinetic_energy": "O 91%", "motion": "stretches Nb–O"}, {"frequency_cm-1": 776, "symmetry": "A1 (∥ c)", "relative_intensity": 2, "raman_active": true, "kinetic_energy": "O 97%", "motion": "stretches Nb–O"}, {"frequency_cm-1": 820, "symmetry": "A1 (∥ c)", "relative_intensity": 0, "raman_active": true, "kinetic_energy": "O 97%", "motion": "stretches Nb–O"}, {"frequency_cm-1": 853, "symmetry": "A1 (∥ c)", "relative_intensity": 1, "raman_active": true, "kinetic_energy": "O 95%", "motion": "stretches Nb–O"}]}}, "ground_state": {"method": "r²SCAN", "program": "dft", "energy_above_hull_meV_per_atom": 15, "magnetic_order": "none"}, "notes_on_the_results": {"notes": ["The mode at 74i cm⁻¹ would give the strongest line if its frequency were real. No line or strength counts as a value, since the structure is unstable.", "The Born charges, as means over directions and each element's atoms, are 2.91 for Ba, 4.26 for La, 6.37 for Ti, 6.50 for Nb and −2.78 for O. A line's dipole needn't follow from the mean Born charges, since their principal values run from 2.06 to 3.71 for Ba, from 4.77 to 7.66 for Nb and from −5.22 to −1.68 for O.", "An imaginary frequency means that in r²SCAN the crystal would distort along that vibration. Moving the atoms along the vibration at 97i cm⁻¹ would lower the space group to P3.", "The remaining notes are on the crystal's structure and ground state.", "Learned potentials relaxed some other structures of this formula and put them higher, and DFT didn't calculate them, so one may still be lower."]}, "run_times": {"this_property": ["r²SCAN DFPT Γ-point phonons, permittivity and Born charges with their ground state (24 atoms, 36 k-points, further k-points of its own for the field's response): 1.8 min on 16 vCPUs (Intel Xeon)."]}}